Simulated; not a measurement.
{"material": "BaSb3", "space_group": "C2/m (12)", "method": "Plane-wave PAW DFT in our DFT code, on a perfect, fully ordered crystal, which may really be disordered, or stable only at another pressure or temperature. The main method, r²SCAN, relaxed it at 0 K within its space group, and searched its primitive cell for a lower electronic or magnetic state. Its Fermi surface is in r²SCAN, PBEsol, LAK (the meta-GGA of Lebeda, Aschebrock and Kümmel), HSE06 and r²SCAN with spin–orbit coupling, all from that structure and any moments, with no further search. Spin–orbit coupling is left out unless it's named. The interpolated bands were cut into sheets at a row of energies, for a thermal mean at 295 K, and Chambers's formula was summed over the electrons' semiclassical orbits on them, without magnetic breakdown. Except in any section on phonons, the scattering isn't calculated. Every state is assumed to have either the same mean free path λ or the same relaxation time, whose size then cancels from the weak-field Hall coefficient.", "definitions": "The Hall tensor R is that of E = (R B) × J, and is negative for electrons. Its mean is a third of its trace. The Hall density is 1/|eR|, from that mean, and counts the carriers only for a single round pocket. ρλ is the resistivity times an equal path, and its mean is that of the mean conductivity. The Hall mobility is the size of the mean R over the mean resistivity, so in an anisotropic metal it mixes directions. It's left out where the anisotropy is extreme, or puts it above the mobility for every choice of axes. The ballistic conductance is per area of the named plane. x lies along a, y in the plane of a and b, and z at right angles to both.", "tests": "Our tests, as shares of a Hall tensor's largest component (or of 0.5e-10 m³/C, if that is more), for assumed scattering: in the main method, finer meshes and sheets moved about 4,000 metals' tensors at 0 K by a median 0.3%, about one in 100 by over 10%, and the worst by 56%. Our own sum over the triangles stands in for the orbits where the usual sheets failed, where ρλ differs over tenfold between directions, or where the tensors at 0 and 295 K lie very far apart. In PBEsol, VASP with BoltzTraP2 repeated 131 cells of up to 8 atoms within a median 2.5% for equal paths and 5% for equal times, though a tenth were over about 20% off, and the worst 73%. The finer settings moved the mean transverse magnetoresistance at 100 T nm by a median 0.3% of itself and up to 20%, where it's over 0.001%. HSE06's k-mesh is twice as coarse as the others', and neither it nor the phonons' meshes were tested.", "lab_check": "Our Hall coefficients missed their lab check, which was fixed beforehand for equal paths. In 15 nonmagnetic compounds at room temperature, two of them silicides and none an aluminide, the main method's differed from the measured ones by a median 59%, with one sign wrong, and 5 of 14 elements' signs were wrong too. For equal times the compounds' differed by 57%, with no sign wrong. With the phonons' own scattering they differed by 39%, with no sign wrong, in the 14 that gave a value. Most of the measurements are of films or were read off figures, and three doubtful ones were left out. Other studies of three of our worst misses, which we looked for only afterwards, differ from those used by up to tenfold and lie nearer to ours, so these figures may overstate our errors up to twofold.", "doubts": ["Dispersion may matter to its structure, and was left out, so any weakly bound layers or chains may lie too far apart.", "Some of these results are doubtful; see the notes after them."], "with_the_phonons'_scattering": "Its phonons weren't calculated, so its stability is unchecked too.", "Hall_coefficient_at_295_K_for_assumed_scattering_1e-10_m3_C": {"r²SCAN": {"equal_mean_free_paths": {"xx": -9.19, "xz": 41.2, "yy": -92.8, "zx": 9.56, "zz": 31.8, "mean": -23.4}, "equal_relaxation_times": {"xx": 35.4, "xz": 40.5, "yy": -49.7, "zx": 17.9, "zz": 37.8, "mean": 7.83}}, "PBEsol": {"equal_mean_free_paths": {"xx": -10.1, "xz": 11.0, "yy": -80.3, "zx": 3.21, "zz": 4.82, "mean": -28.5}, "equal_relaxation_times": {"xx": 26.3, "xz": 8.02, "yy": -24.5, "zx": 5.14, "zz": 20.4, "mean": 7.38}}, "LAK": {"equal_mean_free_paths": {"xx": -23.6, "xz": 76.2, "yy": -113.0, "zx": 12.6, "zz": 66.0, "mean": -23.4}, "equal_relaxation_times": {"xx": 31.0, "xz": 77.5, "yy": -84.3, "zx": 25.9, "zz": 61.6, "mean": 2.79}}, "HSE06": {"equal_mean_free_paths": {"xx": -28.5, "xz": 90.0, "yy": -143.0, "zx": 13.2, "zz": 74.4, "mean": -32.3}, "equal_relaxation_times": {"xx": 46.8, "xz": 88.5, "yy": -112.0, "zx": 34.0, "zz": 58.4, "mean": -2.41}}, "r²SCAN with spin–orbit coupling": {"equal_mean_free_paths": {"xx": -6.76, "xz": 45.1, "yy": -78.1, "zx": 11.6, "zz": 32.9, "mean": -17.3}, "equal_relaxation_times": {"xx": 34.2, "xz": 44.2, "yy": -35.5, "zx": 21.4, "zz": 32.2, "mean": 10.3}}}, "its_mean_for_equal_paths": {"sign": "All 5 methods with a value have it negative, though they share that assumption.", "range_across_methods_1e-10_m3_C": 15.0, "as_percent_of_their_mean_size": 60.0, "equal_times_give_the_opposite_sign_in": ["r²SCAN", "PBEsol", "LAK", "r²SCAN with spin–orbit coupling"]}, "from_that_mean": {"HSE06": {"sign": "as of electrons", "Hall_density_1e22_per_cm3": 0.193, "Hall_density_per_atom": 0.0692, "Hall_mobility_for_each_nm_of_path_cm2_V_s": 1.76}}, "by_band_in_r²SCAN_for_equal_paths": {"about": "The bands near the Fermi level, upwards in energy, but for those with next to no part. Two that a screw axis sticks together on a face of the zone count as one.", "bands": [{"percent_of_the_conductivity": 52.9, "part_of_the_mean_Hall_coefficient_1e-10_m3_C": 63.8}, {"percent_of_the_conductivity": 47.1, "part_of_the_mean_Hall_coefficient_1e-10_m3_C": -87.1}]}, "magnetoresistance": {"about": "The rise of the resistivity in a field, in % and to no finer than 0.001, for equal paths. It depends only on the field times the path. A mean is over fields and currents along x, y and z. These values have no lab check.", "transverse_mean": {"r²SCAN": {"100 T nm": 2.9, "1000 T nm": 100.0}, "PBEsol": {"100 T nm": 3.1, "1000 T nm": 92.0}, "LAK": {"100 T nm": 3.0, "1000 T nm": 110.0}, "HSE06": {"100 T nm": 3.6, "1000 T nm": 130.0}, "r²SCAN with spin–orbit coupling": {"100 T nm": 2.5, "1000 T nm": 100.0}}, "longitudinal_mean": {"r²SCAN": {"100 T nm": 1.1, "1000 T nm": 14.0}, "PBEsol": {"100 T nm": 0.89, "1000 T nm": 15.0}, "LAK": {"100 T nm": 1.3, "1000 T nm": 12.0}, "HSE06": {"100 T nm": 1.6, "1000 T nm": 14.0}, "r²SCAN with spin–orbit coupling": {"100 T nm": 0.77, "1000 T nm": 12.0}}, "in_r²SCAN_at_100_T_nm": {"field along x": {"current along x": 1.2, "current along y": 1.1, "current along z": 3.4}, "field along y": {"current along x": 2.0, "current along y": 0.14, "current along z": 3.1}, "field along z": {"current along x": 4.7, "current along y": 3.2, "current along z": 2.1}}}, "Fermi_surface": {"r²SCAN": {"rho_lambda_1e-16_ohm_m2": {"xx": 158.0, "xz": -63.8, "yy": 76.1, "zx": -63.8, "zz": 406.0, "mean": 133.0}, "mean_speed_1e5_m_s": 5.44, "ballistic_conductance_1e15_S_m2": {"(001)": 0.0288, "(100)": 0.0533, "(010)": 0.0801, "(110)": 0.0696, "(101)": 0.0391, "(011)": 0.0524, "(111)": 0.051}}, "PBEsol": {"rho_lambda_1e-16_ohm_m2": {"xx": 111.0, "xz": -31.5, "yy": 53.3, "zx": -31.5, "zz": 237.0, "mean": 92.3}, "mean_speed_1e5_m_s": 5.53, "ballistic_conductance_1e15_S_m2": {"(001)": 0.0446, "(100)": 0.0756, "(010)": 0.114, "(110)": 0.0988, "(101)": 0.0573, "(011)": 0.0776, "(111)": 0.0737}}, "LAK": {"rho_lambda_1e-16_ohm_m2": {"xx": 194.0, "xz": -90.2, "yy": 92.1, "zx": -90.2, "zz": 532.0, "mean": 162.0}, "mean_speed_1e5_m_s": 5.16, "ballistic_conductance_1e15_S_m2": {"(001)": 0.0228, "(100)": 0.0439, "(010)": 0.0661, "(110)": 0.0575, "(101)": 0.032, "(011)": 0.0428, "(111)": 0.0418}}, "HSE06": {"rho_lambda_1e-16_ohm_m2": {"xx": 222.0, "xz": -113.0, "yy": 104.0, "zx": -113.0, "zz": 634.0, "mean": 184.0}, "mean_speed_1e5_m_s": 5.22, "ballistic_conductance_1e15_S_m2": {"(001)": 0.0199, "(100)": 0.0388, "(010)": 0.0585, "(110)": 0.051, "(101)": 0.0278, "(011)": 0.0378, "(111)": 0.037}}, "r²SCAN with spin–orbit coupling": {"rho_lambda_1e-16_ohm_m2": {"xx": 165.0, "xz": -68.7, "yy": 76.3, "zx": -68.7, "zz": 405.0, "mean": 135.0}, "mean_speed_1e5_m_s": 5.32, "ballistic_conductance_1e15_S_m2": {"(001)": 0.0291, "(100)": 0.0523, "(010)": 0.0797, "(110)": 0.0689, "(101)": 0.0389, "(011)": 0.0523, "(111)": 0.0507}}}, "at_0_K": {"Hall_coefficient_1e-10_m3_C": {"r²SCAN": {"equal_mean_free_paths": {"xx": -5.17, "xz": 32.0, "yy": -61.8, "zx": 7.49, "zz": 21.4, "mean": -15.2}, "equal_relaxation_times": {"xx": 40.4, "xz": 37.7, "yy": -40.3, "zx": 18.4, "zz": 33.3, "mean": 11.2}}, "PBEsol": {"equal_mean_free_paths": {"xx": -3.34, "xz": 12.0, "yy": -121.0, "zx": 4.19, "zz": 3.95, "mean": -40.0}, "equal_relaxation_times": {"xx": 31.1, "xz": 7.92, "yy": -24.7, "zx": 5.53, "zz": 20.9, "mean": 9.1}}, "LAK": {"equal_mean_free_paths": {"xx": -16.5, "xz": 67.4, "yy": -88.8, "zx": 11.1, "zz": 54.8, "mean": -16.8}, "equal_relaxation_times": {"xx": 41.4, "xz": 73.1, "yy": -73.4, "zx": 27.4, "zz": 55.1, "mean": 7.7}}, "HSE06": {"equal_mean_free_paths": {"xx": -22.9, "xz": 81.6, "yy": -126.0, "zx": 11.4, "zz": 63.6, "mean": -28.3}, "equal_relaxation_times": {"xx": 63.9, "xz": 83.5, "yy": -103.0, "zx": 37.5, "zz": 49.7, "mean": 3.59}}, "r²SCAN with spin–orbit coupling": {"equal_mean_free_paths": {"xx": 3.52, "xz": 56.2, "yy": -23.4, "zx": 14.9, "zz": 41.5, "mean": 7.21}, "equal_relaxation_times": {"xx": 40.5, "xz": 48.8, "yy": -22.2, "zx": 24.2, "zz": 34.8, "mean": 17.7}}}, "largest_change_of_a_component_with_finer_meshes_and_sheets_in_r²SCAN": {"equal_mean_free_paths": {"1e-10_m3_C": 0.17, "percent_of_the_largest_component": 0.3}, "equal_relaxation_times": {"1e-10_m3_C": 0.039, "percent_of_the_largest_component": 0.1}}}, "copper_calculated_likewise": {"Hall_coefficient_at_295_K_1e-10_m3_C": {"with_the_phonons'_scattering": {"r²SCAN": -0.399, "PBEsol": -0.389, "RPBE": -0.477}, "equal_mean_free_paths": {"r²SCAN": -0.357, "PBEsol": -0.358, "LAK": -0.35, "HSE06": -0.375}, "equal_relaxation_times": {"r²SCAN": -0.452, "PBEsol": -0.453, "LAK": -0.444, "HSE06": -0.472}}, "transverse_magnetoresistance_at_100_T_nm_percent": {"r²SCAN": 0.027, "PBEsol": 0.027, "LAK": 0.027, "HSE06": 0.028}}, "structure_in_r²SCAN": {"conventional_cell": {"lengths_A": [10.9189, 8.6427, 6.5683], "angles_deg": [90.0, 112.59, 90.0]}, "primitive_vectors_A": [[5.4594, -4.3214, 0.0], [5.4594, 4.3214, 0.0], [-2.5235, 0.0, 6.0642]], "fractional_sites": [["Ba", 0.1639, 0.1639, 0.3238], ["Ba", 0.8361, 0.8361, 0.6762], ["Sb", 0.4895, 0.4895, 0.7758], ["Sb", 0.5105, 0.5105, 0.2242], ["Sb", 0.9142, 0.3621, 0.7996], ["Sb", 0.6379, 0.0858, 0.2004], ["Sb", 0.0858, 0.6379, 0.2004], ["Sb", 0.3621, 0.9142, 0.7996]]}, "notes_on_the_results": {"doubts": ["In LAK and HSE06 its Fermi surface is small, so a slight shift of its bands or slight doping could change these values greatly.", "The mean Hall coefficient's sign depends on the scattering: r²SCAN's for equal paths is the opposite of that for equal times, and so may be wrong.", "In r²SCAN its bands' parts of the mean Hall coefficient for equal paths nearly cancel, so unequal scattering could change even its sign.", "In r²SCAN its ρλ differs 5.5-fold between directions, so a polycrystal's Hall coefficient can lie far from this mean."]}, "run_times": ["r²SCAN relaxation of the crystal, with a search for lower electronic states, in our DFT code (8 atoms): 249 s on 32 vCPUs (Intel Xeon).", "r²SCAN Fermi sheets at 295 K, with their orbits in a magnetic field, in our DFT code (8 atoms): 57 s on 16 vCPUs (AMD EPYC).", "r²SCAN Fermi sheets at 0 K, with their orbits in a magnetic field, in our DFT code, 2 runs (8 atoms): 63 to 178 s each on 16 vCPUs (Intel Xeon).", "PBEsol Fermi sheets at 295 K, with their orbits in a magnetic field, in our DFT code (8 atoms): 98 s on 16 vCPUs (Intel Xeon).", "PBEsol Fermi sheets at 0 K, with their orbits in a magnetic field, in our DFT code (8 atoms): 25 s on 16 vCPUs (AMD EPYC).", "LAK Fermi sheets at 295 K, with their orbits in a magnetic field, in our DFT code (8 atoms): 58 s on 16 vCPUs (AMD EPYC).", "LAK Fermi sheets at 0 K, with their orbits in a magnetic field, in our DFT code (8 atoms): 114 s on 16 vCPUs (Intel Xeon).", "HSE06 Fermi sheets at 295 K, with their orbits in a magnetic field, in our DFT code (8 atoms): 84 s on 16 vCPUs (AMD EPYC).", "HSE06 Fermi sheets at 0 K, with their orbits in a magnetic field, in our DFT code (8 atoms): 147 s on 16 vCPUs (Intel Xeon).", "r²SCAN with spin–orbit coupling Fermi sheets at 295 K, with their orbits in a magnetic field, in our DFT code (8 atoms): 128 s on 16 vCPUs (AMD EPYC).", "r²SCAN with spin–orbit coupling Fermi sheets at 0 K, with their orbits in a magnetic field, in our DFT code (8 atoms): 244 s on 16 vCPUs (Intel Xeon)."]}